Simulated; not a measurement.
{"property": "binding of a point defect to a dislocation", "host": "GaAs", "host_structure": "zinc-blende", "dislocation": "perfect 60° dislocation", "burgers_vector": "1/2⟨110⟩, 4.01 Å long", "line": "⟨110⟩", "glide_plane": "{111}", "core": "As core", "form": "glide set, with a 5/7 ring and a single period (rings as seen along the line)", "defect": "O in place of As", "series": ["Substitutes for As, and its vacancy, at the perfect 60° dislocation (As core) in GaAs, by defect", "O in place of As at the dislocations of GaAs, by dislocation"], "definition": "The defect's energy in the perfect crystal less that at its best place found at the core, each over the same cell without it, so that a positive value means attraction. The defect is defined by the atoms added and removed, and may take any shape. The main value has the Fermi level at the middle of each method's own gap, and on each side the charge that HSE06 makes stable there, among those found. The cores' own bands keep their filling.", "cell": "A periodic cell of 576 atoms, 16.0 Å long along the line, has two straight dislocations of opposite sign. Each lies 20 Å from the nearest other, and the cell was strained to cancel its mean stress, except along the line. They were begun undissociated, and the cell is too small for widely split partials. The two cores are chemically unlike, and can carry opposite charges, which shifts each one's electrostatic potential. One dislocation takes the defect.", "method": "Plane-wave PAW DFT in our DFT code, at 0 K, with no vibrations or spin–orbit coupling. Every run has a cutoff of 330 eV (the middle of its fade, and below the program's default for many elements), with our DFT code's larger frozen core for As, and Gaussian smearing of 0.01 eV. r²SCAN relaxed the structures, at its own lattice. The values in HSE06 and a dielectric-dependent r²SCAN hybrid (8.6% exact exchange, which is 1/ε∞ in r²SCAN) are single points on those. Each supercell's energy follows our DFT code's search for lower electronic states, magnetic ones included. The reference is a perfect supercell of 576 atoms with the same length along the line. Forces are under 0.02 eV/Å, at the k-point (¼, ¼, ¼). Charged cells have Kumagai and Oba's correction, with r²SCAN's static permittivity (a mean of 13.7), and the two cells are aligned by the potential at the atoms farthest from the cores. A charge counts only where our own test finds its carriers bound to the defect, and not spread through the cell or along a core. A carrier that only a hybrid's own relaxation would trap is missed.", "search": "At the core the learned potential PET-MAD made 57 relaxations, from unlike sites and from random leaps. At each charge of the main search another learned potential relaxed 37 starts. DFT relaxed 20 structures: the lowest of those and some sites picked for their strain or bonding, and at other charges its own lowest and some with a bond opened. The perfect crystal was searched likewise, with 11 in DFT.", "known_errors": "This kind of calculation missed its small check against measurements. In Si, r²SCAN binds neutral O 44% and neutral B 90% more strongly than measured, and neutral Au 53% more weakly, though measurements average over sites. A weaker check of sites, mostly against images of nitride alloys, passed with 9 of 10: in eight cases in GaN, AlN and diamond (four from one experiment) r²SCAN puts the solute on the observed side of the core, as its size alone would, and in GaN it picks the dislocation that gathers more Al, but not the one that gathers more Mg. Binding energies in other hosts, and the charge levels, are unchecked. In 15 repeats, a cell with 1.8 times the atoms changed r²SCAN's binding by 0.025 eV (3%) on average, and by up to 0.08 eV (20%) for a charged dopant in GaAs. In 5, a longer line changed it by 0.016 eV (1%) on average. In 29 random cases, two searches from different seeds, one twice as wide and neither with exchanges of atoms, gave main values within 0.05 eV in 25. For a vacancy and an interstitial in SiC they differed by 0.6 and 0.7 eV (19 and 66%). In 6 cases the energy at some charge differed by over 0.1 eV, so the other charges and the levels are less sure. On 67 bindings in 14 semiconductors, r²SCAN in VASP differed by 0.024 eV (2%) on average, and at most by 0.18 eV (43%), for Cu in InP. That leaves out five in which VASP ended in another spin state, and those in which it gave no value. In 58 tests of r²SCAN, PBEsol and RPBE on small cells, these settings gave forces within 0.5% of those at 600 eV with the default cores.", "doubts": ["A charged defect's binding here includes the electrostatic potential of a charged line, which depends on the distance to the other core, and in a real crystal on its screening.", "Some of these results are doubtful; see the notes after them."], "charge": {"at_the_core": 1, "in_the_perfect_crystal": 1}, "binding_energy_eV": {"r²SCAN": 1.83, "HSE06": 1.86, "dielectric-dependent r²SCAN hybrid": 1.9}, "agreement": "All find attraction. They span 0.07 eV, or 4% of their mean size.", "by_charge": {"+1": {"r²SCAN at the core": "3 Ga at 1.93–1.99 Å, 0.0 μB", "r²SCAN in the perfect crystal": "3 Ga at 2.01 Å, 0.0 μB", "binding_eV": {"r²SCAN": 1.83, "HSE06": 1.86}}, "0": {"r²SCAN at the core": "2 Ga at 1.81–1.82 Å, 1.0 μB", "r²SCAN in the perfect crystal": "3 Ga at 2.00 Å, 1.0 μB", "binding_eV": {"r²SCAN": 1.94, "HSE06": 1.9}}, "−1": {"r²SCAN at the core": "2 Ga at 1.80–1.81 Å, 0.0 μB", "r²SCAN in the perfect crystal": "3 Ga at 1.93–2.03 Å, 0.0 μB", "binding_eV": {"r²SCAN": 2.09, "HSE06": 2.06}}, "−3": {"r²SCAN at the core": "leaves electrons in a band", "r²SCAN in the perfect crystal": "leaves electrons in a band"}}, "charge_levels": {"about": "Transitions between the charges that count, in eV above the perfect crystal's valence edge, so with no shallow, hydrogen-like ones. HSE06 has only the charges that r²SCAN makes stable, or nearly so, in or near its gap, at the core or in the crystal. The core's are given only within the window in which the clean core stays neutral, as judged by the clean array's bands and by opening or forming a bond to trap two carriers, with like trials of one. Here it's narrowed by a deeper trap, which separate runs found by relaxing a guest's charged form without the guest.", "r²SCAN": {"crystal's_gap": 0.96, "in_the_perfect_crystal": {"+1/−1": 0.72}, "window": [0.16, 0.72], "at_the_core": {"+1/−1": 0.59}, "binding_eV_with_the_Fermi_level_at_the_window's_ends": [1.83, 2.09]}, "HSE06": {"crystal's_gap": 1.36, "in_the_perfect_crystal": {"+1/−1": 0.97}, "window": [0.39, 1.08], "at_the_core": {"+1/−1": 0.87}, "binding_eV_with_the_Fermi_level_at_the_window's_ends": [1.86, 2.06]}}, "by_place": {"about": "r²SCAN's binding at each unlike place that it relaxed, with the charge +1 there and in the perfect crystal.", "columns": ["x from the core's middle (Å)", "y", "the clean site's volume (% over the crystal's)", "nearest atoms", "binding (eV)"], "rows": [[-2.2, -0.5, -3.2, "3 Ga at 1.93–1.99 Å", 1.83], [-0.9, -3.8, -7.4, "3 Ga at 1.93–1.96 Å", 1.58], [4.3, -0.5, -1.5, "3 Ga at 1.95–1.97 Å", 1.42], [1.1, -0.7, 8.7, "2 Ga at 1.82–1.83 Å", 1.41], [-2.7, 2.9, 9.4, "3 Ga at 1.98–2.02 Å", 0.5], [9.6, 9.6, 0.2, "3 Ga at 2.02 Å", -0.1, "between the dislocations"]]}, "structures_in_r²SCAN": {"about": "Of the main states. Atoms are given in Å from the guest, with z along the line, and at the core y normal to {111}. The crystal's nearest neighbours are 2.45 Å apart. A Löwdin charge depends on its basis, and suits only a comparison of the two places.", "clean_core": {"period_ang": 4.01, "in_8.02_ang_of_line": {"rings_of_3_4_5_or_7_atoms": {"5": 2, "7": 6}, "atoms_without_their_four_usual_neighbours": {"As bonded to 1 As and 2 Ga": 2, "As bonded to 1 As and 3 Ga": 2}}, "shortest_and_longest_bonds_ang": {"Ga–As": [2.38, 2.63], "As–As": [2.46, 2.46]}, "least_and_greatest_bond_angle_deg": [83, 137]}, "at_the_core": {"ang_from_the_core's_middle": 2.2, "side": "the extra half-plane's (compressed)", "clean_site's_Voronoi_volume_percent_over_the_crystal's": -3.2, "clean_site's_neighbours": {"As": 1, "Ga": 3}, "electron's_potential_energy_at_the_clean_site_over_the_far_atoms'_eV": -0.12, "nearest_atoms": "3 Ga at 1.93–1.99 Å", "ang_off_its_site": 0.69, "host_atoms_that_moved_over_0.3_bonds": 1, "Lowdin_charge_e": -0.68, "moment_added_to_the_cell_muB": 0.0, "charge_correction_eV": 0.06, "atoms": ["O 0.00 0.00 0.00", "Ga -0.43 0.97 -1.62", "Ga -0.04 -1.94 -0.11", "Ga 0.14 0.93 1.76", "As 2.75 0.11 1.77", "As -2.55 0.37 2.11", "As -2.84 0.39 -1.83", "As 2.67 0.21 -2.33", "As 0.97 -2.99 1.82", "As -2.27 -2.89 -0.04", "As 0.60 0.14 -3.68", "As 0.38 3.42 -1.64", "As 1.02 -3.05 -2.08", "Ga -3.79 1.27 0.22", "As 0.47 3.47 2.20", "As 0.41 0.20 4.16", "Ga 3.23 -2.27 1.52", "Ga -3.28 -1.98 1.97", "Ga -3.31 -2.02 -2.01"]}, "in_the_perfect_crystal": {"nearest_atoms": "3 Ga at 2.01 Å", "ang_off_its_site": 0.49, "host_atoms_that_moved_over_0.3_bonds": 0, "Lowdin_charge_e": -0.67, "moment_added_to_the_cell_muB": 0.0, "charge_correction_eV": 0.06, "atoms": ["O 0.00 0.00 0.00", "Ga -1.16 0.82 1.43", "Ga -0.16 -1.99 -0.28", "Ga 1.82 0.82 -0.28", "Ga -1.61 1.14 -2.79", "As -0.19 0.14 3.59", "As 0.94 -3.07 1.63", "As 3.21 0.14 1.63", "As -1.34 3.32 1.52", "As -3.57 0.15 1.52", "As 3.12 0.15 -2.32", "As 0.89 -2.99 -2.32", "As 2.00 3.32 -0.39", "As -2.46 -2.99 -0.39", "Ga 3.26 -2.31 1.64", "Ga -0.22 -2.31 3.65", "Ga 2.10 0.97 3.65"]}}, "notes_on_the_results": {"doubts": ["Atoms over two bonds from the defect moved by up to 1.3 Å, so the core has shifted or been rebuilt, and the value holds for one defect in each 16 Å of line."]}, "run_times": ["r²SCAN relaxation of the host alone in the dipole's cell, with a search for lower electronic states, in our DFT code (576 atoms): 45 s on one H200.", "a search of a defect's sites and shapes, with the learned potential PET-MAD, 2 runs (576 atoms): 218 to 309 s each on 16 vCPUs (AMD EPYC, Intel Xeon).", "r²SCAN relaxation of the defect in the dipole's cell, with a search for lower electronic states, in our DFT code, 20 runs (576 atoms): 49 to 103 s each on one H100.", "relaxations with a learned potential, and not DFT, 8 runs (576 atoms): 4 to 12 s each on one shared H100.", "r²SCAN relaxation of the host after the guest has left, in the dipole's cell, with a search for lower electronic states, in our DFT code, 4 runs (576 atoms): 54 to 58 s each on one H100.", "HSE06 single point of the defect in the dipole's cell, with a search for lower electronic states, in our DFT code, 3 runs (576 atoms): 113 to 121 s each on one H100.", "HSE06 single point of the host alone in the dipole's cell, with a search for lower electronic states, in our DFT code (576 atoms): 92 s on one H200.", "r²SCAN relaxation of carriers that the clean core traps, in the dipole's cell, with a search for lower electronic states, in our DFT code (576 atoms): 54 s on one H200.", "r²SCAN relaxation of carriers that the clean core traps, in the dipole's cell, with a search for lower electronic states, in our DFT code, 7 runs (576 atoms): 51 to 119 s each on one H100.", "dielectric-dependent r²SCAN hybrid single point of the defect in the dipole's cell, with a search for lower electronic states, in our DFT code (576 atoms): 136 s on one H100.", "dielectric-dependent r²SCAN hybrid single point of the host alone in the dipole's cell, with a search for lower electronic states, in our DFT code (576 atoms): 111 s on one H200.", "r²SCAN relaxation of the host alone in the perfect supercell, with a search for lower electronic states, in our DFT code (576 atoms): 41 s on one H100.", "r²SCAN relaxation of the defect in the perfect supercell, with a search for lower electronic states, in our DFT code, 11 runs (576 atoms): 45 to 112 s each on one H100.", "HSE06 single point of the defect in the perfect supercell, with a search for lower electronic states, in our DFT code, 3 runs (576 atoms): 108 to 117 s each on one H100.", "HSE06 single point of the host alone in the perfect supercell, with a search for lower electronic states, in our DFT code (576 atoms): 87 s on one H200.", "dielectric-dependent r²SCAN hybrid single point of the defect in the perfect supercell, with a search for lower electronic states, in our DFT code (576 atoms): 129 s on one H100.", "dielectric-dependent r²SCAN hybrid single point of the host alone in the perfect supercell, with a search for lower electronic states, in our DFT code (576 atoms): 114 s on one H200."]}